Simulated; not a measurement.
{"formula": "CrB", "space_group": "Cmcm", "property": "magnetic ground state among collinear orders", "method": {"name": "r²SCAN", "program": "dft", "known_error": "On metals of V to Ni other than oxides and halides in our tests, it told rightly whether a magnet has a net moment or is an antiferromagnet in 82 of 96, made strong magnets' net moments 14% too large on average, and gave moments to 13 of 22 that have no magnetic order."}, "notes": ["The moments are spins alone, and a site's is that within a sphere whose radius is about 0.4 of its atom's shortest bond.", "A real form can lie above another if it is made at high pressure or temperature. DFT can also misrank two forms, as r²SCAN puts rutile above anatase, and hcp Co above bcc.", "r²SCAN puts the magnetic metals Cr, Fe and Co too low in energy beside many of their compounds, so one that has been made can seem unstable, most of all where that element is among its competing phases."], "caution": "Some of these results are doubtful; see the notes after them.", "structure": {"cell": {"a": 2.905, "b": 7.815, "c": 2.912}, "sites": [["Cr", "4c", 0, 0.1453, 0.25], ["B", "4c", 0, 0.4351, 0.25]], "relaxed_in": "r²SCAN", "starting_structure": "a measured one from the Crystallography Open Database"}, "values": {"magnetic_order": "antiferromagnetic", "kind_of_order_is_decided_in_this_method": true, "net_moment_μB_per_formula_unit": 0.0, "site_moments_μB": {"Cr": [0.59, -0.59]}, "list_of_orders": [{"order": "the ground state's order (spins opposed in half of the Cr–Cr pairs at 2.62 Å, half at 2.90 Å and none at 4.16 Å)", "energy_meV_per_magnetic_atom": -6.3}, {"order": "spins opposed in half of the Cr–Cr pairs at 2.62 Å, all at 2.90 Å and half at 4.16 Å (0.5 μB on Cr)", "energy_meV_per_magnetic_atom": -2.9}, {"order": "spins opposed in half of the Cr–Cr pairs at 2.62 Å, half at 2.90 Å and all at 4.16 Å (0.3 μB on Cr)", "energy_meV_per_magnetic_atom": -0.8}, {"order": "no moments", "energy_meV_per_magnetic_atom": 0}]}, "ground_state": {"method": "r²SCAN", "program": "dft", "energy_above_hull_meV_per_atom": 7}, "notes_on_the_results": {"notes": ["By their coarse meshes of k-points, the list's energies can be several meV off.", "The crystal lies 7 meV per atom above another structure of this formula, one from the Materials Project in space group I4_1/amd.", "Spins are opposed in half of the Cr–Cr pairs at 2.63 Å and in half at 2.70 Å. The spins form (001) layers 1.5 Å apart, two up and two down. DFT often gives a metal weak moments that the real one lacks, so this one's may not be real.", "This is the lowest state found from 15 collinear starts. The list's distances and energies, per Cr, are from rougher runs with fewer k-points, on the structure relaxed from parallel spins. With the two compared states relaxed and with the full k-points, this state lies 7.7 meV per Cr below the state without moments."]}}